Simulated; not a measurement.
{"material": "amorphous Y₀.₈Zn₀.₂O₁.₄ on GaN", "family": "amorphous insulators on GaN and silicon carbide", "design": {"channel": "GaN", "host": "Y", "guest": "Zn", "share": 0.2, "nitrogen": 0}, "what": "one periodic stack of amorphous Y₀.₈Zn₀.₂O₁.₄ and GaN(0001), with two interfaces", "formula": "Ga120Y36Zn9H18N120O72", "method": "Quenched from the melt with the learned potential PET-MAD, and partly relaxed in r²SCAN with the channel's inner planes held. The barriers use this stack's line-up, HSE06 edges for the channel, and dielectric-dependent PBE0 edges for the vibrating glass. The channel is two mirrored halves, whose backs are capped with hydrogen and face each other across a gap.", "check_against_measurements": {"summary": "Barriers for holes were compared with 18 photoemission values from three groups, mostly of simple oxides on GaN. A change of insulator within one group's values was 0.63 eV off, against 1.03 eV for predicting no change, but among the metal oxides alone it was hardly better than predicting no change. Barriers for electrons failed the same check (1.6 eV off, no better than no change), and oxynitrides, the interface's own dipole and the other properties are unchecked.", "properties": {"barrier for holes": {"bar": "missed, with an error in a change of 0.63 eV, where 0.5 was allowed and predicting no change gives 1.03", "least_change_taken_as_resolved": "0.65 eV"}}, "failed": {"barrier for electrons": "an error in a change of 1.63 eV, against a bar of 0.50 and 1.60 for predicting no change"}}, "known_limit": "Against 12 measured cases on GaN and SiC, ten of this method's conduction edges were within about 0.8 eV, as often high as low. MgO's was about 3 eV too low, and that of an oxide of Al and Ti 1.5 eV too high. So a change in the barrier for electrons between insulators was no better than predicting none.", "caveats": ["By our own rule, a cell is partly crystallised if its cations' strongest Bragg peak is over half a perfect crystal's. Glassy ones have 0.15 to 0.4 of it, and some lie between.", "The hybrid's gaps of these glasses can miss those of real films by about 2 eV either way. Silica's is 9.9 eV against a measured 8.9 (Afanas'ev and Stesmans, 2000), and MgO's barriers on GaN are 2.3 eV for holes and 0.1 for electrons, against a measured 1.2 and 2.8 (Supardan and colleagues, 2019)."], "quench_ps": 13.8, "partly_crystallised": false, "strongest_bragg_peak_of_the_cations": 0.287, "barriers_ev": {"electrons": 1.187, "holes": 0.984}, "r2scan_gap_at_one_k_point_ev": 2.088, "largest_force_left_ev_angstrom": 0.016, "structure_from_learned_potential": {"lattice_angstrom": [[9.567, 5.524, 0.0], [-9.567, 5.524, 0.0], [0.0, 0.0, 47.429]], "sites_fractional": [["Ga", 0.0001, 0.5065, 0.5915], ["Ga", 0.174, 0.8405, 0.592], ["Ga", 0.001, 0.0022, 0.5933], ["Ga", 0.1751, 0.343, 0.5942], ["Ga", 0.3374, 0.6748, 0.5936], ["Ga", 0.3299, 0.1679, 0.5909], ["Ga", 0.5022, 0.5007, 0.5924], ["Ga", 0.6649, 0.8348, 0.5919], ["Ga", 0.5031, 0.0081, 0.5927], ["Ga", 0.6691, 0.3402, 0.5899], ["Ga", 0.8372, 0.6747, 0.5892], ["Ga", 0.8365, 0.1715, 0.5831], ["N", 0.169, 0.67, 0.5785], ["N", 0.338, 0.0058, 0.5775], ["N", 0.1635, 0.1726, 0.5788], ["N", 0.3373, 0.507, 0.5793], ["N", 0.5016, 0.8402, 0.5787], ["N", 0.4992, 0.3346, 0.5775], ["N", 0.6662, 0.6697, 0.5777], ["N", 0.8343, 0.002, 0.5782], ["N", 0.6695, 0.1718, 0.5772], ["N", 0.8359, 0.5055, 0.5769], ["N", 0.0068, 0.8417, 0.5777], ["N", 0.0059, 0.3396, 0.579], ["Ga", 0.1678, 0.6679, 0.5373], ["Ga", 0.3337, 0.0006, 0.5368], ["Ga", 0.166, 0.1675, 0.5375], ["Ga", 0.3342, 0.5013, 0.5377], ["Ga", 0.4996, 0.8339, 0.5374], ["Ga", 0.4992, 0.3336, 0.5367], ["Ga", 0.6659, 0.6664, 0.5368], ["Ga", 0.8337, 0.9977, 0.5362], ["Ga", 0.6644, 0.1665, 0.5357], ["Ga", 0.8339, 0.5007, 0.5363], ["Ga", 0.0019, 0.8349, 0.5369], ["Ga", 0.0038, 0.3366, 0.5363], ["N", 0.0, 0.5, 0.5233], ["N", 0.1667, 0.8333, 0.5233], ["N", 0.0, 0.0, 0.5233], ["N", 0.1667, 0.3333, 0.5233], ["N", 0.3333, 0.6667, 0.5233], ["N", 0.3333, 0.1667, 0.5233], ["N", 0.5, 0.5, 0.5233], ["N", 0.6667, 0.8333, 0.5233], ["N", 0.5, 0.0, 0.5233], ["N", 0.6667, 0.3333, 0.5233], ["N", 0.8333, 0.6667, 0.5233], ["N", 0.8333, 0.1667, 0.5233], ["Ga", 0.0, 0.5, 0.482], ["Ga", 0.1667, 0.8333, 0.482], ["Ga", 0.0, 0.0, 0.482], ["Ga", 0.1667, 0.3333, 0.482], ["Ga", 0.3333, 0.6667, 0.482], ["Ga", 0.3333, 0.1667, 0.482], ["Ga", 0.5, 0.5, 0.482], ["Ga", 0.6667, 0.8333, 0.482], ["Ga", 0.5, 0.0, 0.482], ["Ga", 0.6667, 0.3333, 0.482], ["Ga", 0.8333, 0.6667, 0.482], ["Ga", 0.8333, 0.1667, 0.482], ["N", 0.1667, 0.6667, 0.4686], ["N", 0.3333, 1.0, 0.4686], ["N", 0.1667, 0.1667, 0.4686], ["N", 0.3333, 0.5, 0.4686], ["N", 0.5, 0.8333, 0.4686], ["N", 0.5, 0.3333, 0.4686], ["N", 0.6667, 0.6667, 0.4686], ["N", 0.8333, 1.0, 0.4686], ["N", 0.6667, 0.1667, 0.4686], ["N", 0.8333, 0.5, 0.4686], ["N", 0.0, 0.8333, 0.4686], ["N", 1.0, 0.3333, 0.4686], ["Ga", 0.1667, 0.6667, 0.4273], ["Ga", 0.3333, 1.0, 0.4273], ["Ga", 0.1667, 0.1667, 0.4273], ["Ga", 0.3333, 0.5, 0.4273], ["Ga", 0.5, 0.8333, 0.4273], ["Ga", 0.5, 0.3333, 0.4273], ["Ga", 0.6667, 0.6667, 0.4273], ["Ga", 0.8333, 1.0, 0.4273], ["Ga", 0.6667, 0.1667, 0.4273], ["Ga", 0.8333, 0.5, 0.4273], ["Ga", 0.0, 0.8333, 0.4273], ["Ga", 1.0, 0.3333, 0.4273], ["N", 0.0, 0.5, 0.4138], ["N", 0.1667, 0.8333, 0.4138], ["N", 0.0, 0.0, 0.4138], ["N", 0.1667, 0.3333, 0.4138], ["N", 0.3333, 0.6667, 0.4138], ["N", 0.3333, 0.1667, 0.4138], ["N", 0.5, 0.5, 0.4138], ["N", 0.6667, 0.8333, 0.4138], ["N", 0.5, 0.0, 0.4138], ["N", 0.6667, 0.3333, 0.4138], ["N", 0.8333, 0.6667, 0.4138], ["N", 0.8333, 0.1667, 0.4138], ["Ga", 0.0, 0.5, 0.3725], ["Ga", 0.1667, 0.8333, 0.3725], ["Ga", 0.0, 0.0, 0.3725], ["Ga", 0.1667, 0.3333, 0.3725], ["Ga", 0.3333, 0.6667, 0.3725], ["Ga", 0.3333, 0.1667, 0.3725], ["Ga", 0.5, 0.5, 0.3725], ["Ga", 0.6667, 0.8333, 0.3725], ["Ga", 0.5, 0.0, 0.3725], ["Ga", 0.6667, 0.3333, 0.3725], ["Ga", 0.8333, 0.6667, 0.3725], ["Ga", 0.8333, 0.1667, 0.3725], ["N", 0.1667, 0.6667, 0.359], ["N", 0.3333, 1.0, 0.359], ["N", 0.1667, 0.1667, 0.359], ["N", 0.3333, 0.5, 0.359], ["N", 0.5, 0.8333, 0.359], ["N", 0.5, 0.3333, 0.359], ["N", 0.6667, 0.6667, 0.359], ["N", 0.8333, 1.0, 0.359], ["N", 0.6667, 0.1667, 0.359], ["N", 0.8333, 0.5, 0.359], ["N", 0.0, 0.8333, 0.359], ["N", 1.0, 0.3333, 0.359], ["H", 0.3333, 1.0, 0.3375], ["H", 0.1667, 0.1667, 0.3375], ["H", 0.3333, 0.5, 0.3375], ["H", 0.5, 0.8333, 0.3375], ["H", 0.6667, 0.6667, 0.3375], ["H", 0.6667, 0.1667, 0.3375], ["H", 0.8333, 0.5, 0.3375], ["H", 0.0, 0.8333, 0.3375], ["H", 1.0, 0.3333, 0.3375], ["Ga", 0.0007, 0.4955, 0.9998], ["Ga", 0.1668, 0.8343, 0.9967], ["Ga", 0.0002, 0.9999, 0.9967], ["Ga", 0.1644, 0.3309, 0.0007], ["Ga", 0.335, 0.6651, 0.0076], ["Ga", 0.3319, 0.1649, 0.9985], ["Ga", 0.5019, 0.4988, 0.9994], ["Ga", 0.6669, 0.8263, 0.9982], ["Ga", 0.503, 0.9927, 0.0007], ["Ga", 0.6673, 0.3315, 0.9994], ["Ga", 0.8343, 0.6649, 0.9999], ["Ga", 0.8309, 0.166, 0.9995], ["N", 0.1669, 0.6671, 0.0124], ["N", 0.3332, 0.9972, 0.0121], ["N", 0.166, 0.1642, 0.0128], ["N", 0.334, 0.4974, 0.0143], ["N", 0.5037, 0.8279, 0.0147], ["N", 0.4988, 0.3305, 0.0129], ["N", 0.6674, 0.6631, 0.0138], ["N", 0.8324, 0.9974, 0.012], ["N", 0.6652, 0.1643, 0.0141], ["N", 0.8357, 0.4976, 0.0133], ["N", 0.0018, 0.8345, 0.0123], ["N", 0.9992, 0.3313, 0.014], ["Ga", 0.1647, 0.6673, 0.055], ["Ga", 0.333, 0.9997, 0.0538], ["Ga", 0.1663, 0.1652, 0.0541], ["Ga", 0.3338, 0.4979, 0.0557], ["Ga", 0.5029, 0.8347, 0.0558], ["Ga", 0.4999, 0.3325, 0.0542], ["Ga", 0.6669, 0.6665, 0.0545], ["Ga", 0.8338, 0.9997, 0.0536], ["Ga", 0.6671, 0.167, 0.0547], ["Ga", 0.8331, 0.4995, 0.0544], ["Ga", 0.0004, 0.8343, 0.0537], ["Ga", 0.9994, 0.3327, 0.0548], ["N", 0.0, 0.5, 0.0683], ["N", 0.1667, 0.8333, 0.0683], ["N", 0.0, 0.0, 0.0683], ["N", 0.1667, 0.3333, 0.0683], ["N", 0.3333, 0.6667, 0.0683], ["N", 0.3333, 0.1667, 0.0683], ["N", 0.5, 0.5, 0.0683], ["N", 0.6667, 0.8333, 0.0683], ["N", 0.5, 0.0, 0.0683], ["N", 0.6667, 0.3333, 0.0683], ["N", 0.8333, 0.6667, 0.0683], ["N", 0.8333, 0.1667, 0.0683], ["Ga", 0.0, 0.5, 0.1095], ["Ga", 0.1667, 0.8333, 0.1095], ["Ga", 0.0, 0.0, 0.1095], ["Ga", 0.1667, 0.3333, 0.1095], ["Ga", 0.3333, 0.6667, 0.1095], ["Ga", 0.3333, 0.1667, 0.1095], ["Ga", 0.5, 0.5, 0.1095], ["Ga", 0.6667, 0.8333, 0.1095], ["Ga", 0.5, 0.0, 0.1095], ["Ga", 0.6667, 0.3333, 0.1095], ["Ga", 0.8333, 0.6667, 0.1095], ["Ga", 0.8333, 0.1667, 0.1095], ["N", 0.1667, 0.6667, 0.123], ["N", 0.3333, 1.0, 0.123], ["N", 0.1667, 0.1667, 0.123], ["N", 0.3333, 0.5, 0.123], ["N", 0.5, 0.8333, 0.123], ["N", 0.5, 0.3333, 0.123], ["N", 0.6667, 0.6667, 0.123], ["N", 0.8333, 1.0, 0.123], ["N", 0.6667, 0.1667, 0.123], ["N", 0.8333, 0.5, 0.123], ["N", 0.0, 0.8333, 0.123], ["N", 1.0, 0.3333, 0.123], ["Ga", 0.1667, 0.6667, 0.1643], ["Ga", 0.3333, 1.0, 0.1643], ["Ga", 0.1667, 0.1667, 0.1643], ["Ga", 0.3333, 0.5, 0.1643], ["Ga", 0.5, 0.8333, 0.1643], ["Ga", 0.5, 0.3333, 0.1643], ["Ga", 0.6667, 0.6667, 0.1643], ["Ga", 0.8333, 1.0, 0.1643], ["Ga", 0.6667, 0.1667, 0.1643], ["Ga", 0.8333, 0.5, 0.1643], ["Ga", 0.0, 0.8333, 0.1643], ["Ga", 1.0, 0.3333, 0.1643], ["N", 0.0, 0.5, 0.1778], ["N", 0.1667, 0.8333, 0.1778], ["N", 0.0, 0.0, 0.1778], ["N", 0.1667, 0.3333, 0.1778], ["N", 0.3333, 0.6667, 0.1778], ["N", 0.3333, 0.1667, 0.1778], ["N", 0.5, 0.5, 0.1778], ["N", 0.6667, 0.8333, 0.1778], ["N", 0.5, 0.0, 0.1778], ["N", 0.6667, 0.3333, 0.1778], ["N", 0.8333, 0.6667, 0.1778], ["N", 0.8333, 0.1667, 0.1778], ["Ga", 0.0, 0.5, 0.219], ["Ga", 0.1667, 0.8333, 0.219], ["Ga", 0.0, 0.0, 0.219], ["Ga", 0.1667, 0.3333, 0.219], ["Ga", 0.3333, 0.6667, 0.219], ["Ga", 0.3333, 0.1667, 0.219], ["Ga", 0.5, 0.5, 0.219], ["Ga", 0.6667, 0.8333, 0.219], ["Ga", 0.5, 0.0, 0.219], ["Ga", 0.6667, 0.3333, 0.219], ["Ga", 0.8333, 0.6667, 0.219], ["Ga", 0.8333, 0.1667, 0.219], ["N", 0.1667, 0.6667, 0.2325], ["N", 0.3333, 1.0, 0.2325], ["N", 0.1667, 0.1667, 0.2325], ["N", 0.3333, 0.5, 0.2325], ["N", 0.5, 0.8333, 0.2325], ["N", 0.5, 0.3333, 0.2325], ["N", 0.6667, 0.6667, 0.2325], ["N", 0.8333, 1.0, 0.2325], ["N", 0.6667, 0.1667, 0.2325], ["N", 0.8333, 0.5, 0.2325], ["N", 0.0, 0.8333, 0.2325], ["N", 1.0, 0.3333, 0.2325], ["H", 0.3333, 1.0, 0.254], ["H", 0.1667, 0.1667, 0.254], ["H", 0.3333, 0.5, 0.254], ["H", 0.5, 0.8333, 0.254], ["H", 0.6667, 0.6667, 0.254], ["H", 0.6667, 0.1667, 0.254], ["H", 0.8333, 0.5, 0.254], ["H", 0.0, 0.8333, 0.254], ["H", 1.0, 0.3333, 0.254], ["O", 0.1757, 0.6649, 0.8564], ["O", 0.4923, 0.4591, 0.9002], ["O", 0.9946, 0.3001, 0.7942], ["Y", 0.7256, 0.4656, 0.7131], ["Y", 0.3901, 0.8134, 0.7681], ["Y", 0.1501, 0.9828, 0.9276], ["O", 0.155, 0.7251, 0.6818], ["O", 0.4661, 0.6165, 0.6848], ["Y", 0.9416, 0.3192, 0.7097], ["O", 0.6713, 0.8407, 0.6304], ["O", 0.9286, 0.5322, 0.8152], ["O", 0.8681, 0.7284, 0.8459], ["Y", 0.3076, 0.1233, 0.7144], ["Y", 0.8771, 0.4066, 0.7762], ["O", 0.7471, 0.8665, 0.8011], ["O", 0.3327, 0.4366, 0.7732], ["O", 0.5826, 0.9468, 0.6887], ["Y", 0.5964, 0.8329, 0.8357], ["Zn", 0.9191, 0.9051, 0.8228], ["O", 0.9572, 0.0348, 0.8552], ["O", 0.5417, 0.5998, 0.8402], ["O", 0.6231, 0.5697, 0.7894], ["O", 0.5626, 0.0316, 0.7711], ["O", 0.8636, 0.1704, 0.9027], ["Y", 0.4931, 0.218, 0.6532], ["O", 0.0513, 0.0223, 0.7954], ["O", 0.9584, 0.3692, 0.8609], ["Y", 0.4973, 0.1194, 0.9425], ["Y", 0.1426, 0.1687, 0.6578], ["Y", 0.094, 0.7237, 0.727], ["O", 0.3371, 0.6893, 0.6325], ["O", 0.9872, 0.998, 0.6322], ["O", 0.8978, 0.5393, 0.9107], ["Zn", 0.9292, 0.8744, 0.8777], ["O", 0.4674, 0.783, 0.8741], ["O", 0.8326, 0.1782, 0.9611], ["Y", 0.5235, 0.1458, 0.8106], ["Y", 0.3796, 0.8765, 0.6603], ["Y", 0.6709, 0.6727, 0.656], ["O", 0.777, 0.8525, 0.6858], ["O", 0.6642, 0.3177, 0.9608], ["O", 0.0046, 0.0128, 0.9575], ["Y", 0.1739, 0.2483, 0.7983], ["Zn", 0.5971, 0.7967, 0.7065], ["Y", 0.4479, 0.2231, 0.8796], ["O", 0.2227, 0.6392, 0.7451], ["O", 0.6304, 0.2265, 0.903], ["O", 0.6755, 0.3441, 0.6282], ["O", 0.8316, 0.6502, 0.9616], ["Zn", 0.3778, 0.4518, 0.6605], ["O", 0.5144, 0.4953, 0.6311], ["O", 0.1512, 0.826, 0.9576], ["O", 0.7438, 0.2834, 0.6914], ["Y", 0.82, 0.0004, 0.9371], ["Zn", 0.8263, 0.5007, 0.6448], ["O", 0.2169, 0.1814, 0.9001], ["O", 0.1149, 0.9913, 0.6869], ["Y", 0.9757, 0.629, 0.8699], ["O", 0.3553, 0.0295, 0.9075], ["O", 0.8141, 0.2218, 0.7461], ["O", 0.0889, 0.8369, 0.8893], ["O", 0.9534, 0.1497, 0.685], ["Zn", 0.9911, 0.6578, 0.9432], ["Y", 0.7124, 0.5259, 0.8253], ["O", 0.2195, 0.3768, 0.8412], ["Y", 0.9594, 0.9855, 0.7192], ["Y", 0.0651, 0.2357, 0.8785], ["Y", 0.7471, 0.2083, 0.8661], ["Y", 0.0258, 0.8119, 0.6574], ["O", 0.2149, 0.4432, 0.9064], ["O", 0.328, 0.1601, 0.9584], ["O", 0.6669, 0.3471, 0.7878], ["O", 0.3114, 0.1675, 0.629], ["Y", 0.7871, 0.0703, 0.7822], ["Y", 0.1609, 0.5427, 0.6569], ["Zn", 0.189, 0.0175, 0.7721], ["O", 0.2592, 0.9232, 0.7484], ["O", 0.421, 0.0577, 0.6866], ["O", 0.5963, 0.5405, 0.7322], ["Y", 0.0983, 0.4864, 0.8284], ["O", 0.5085, 0.9639, 0.9634], ["O", 0.194, 0.8526, 0.6303], ["O", 0.8084, 0.8318, 0.9086], ["O", 0.3539, 0.2864, 0.681], ["O", 0.1804, 0.3537, 0.9629], ["O", 0.8444, 0.6829, 0.6275], ["O", 0.5295, 0.2577, 0.7301], ["O", 0.4108, 0.7261, 0.8074], ["Y", 0.3174, 0.8682, 0.8756], ["O", 0.1881, 0.3676, 0.6344], ["O", 0.9194, 0.5029, 0.7336], ["O", 0.9222, 0.7808, 0.7369], ["O", 0.6253, 0.3184, 0.8469], ["O", 0.5119, 0.7419, 0.7431], ["Y", 0.3901, 0.552, 0.8743], ["O", 0.1589, 0.1423, 0.742], ["Y", 0.3381, 0.5356, 0.7282], ["Y", 0.8245, 0.333, 0.9322], ["Y", 0.3279, 0.3451, 0.9347], ["Zn", 0.4478, 0.5701, 0.8032], ["O", 0.5188, 0.0386, 0.6311], ["Y", 0.7626, 0.0098, 0.661], ["Zn", 0.1392, 0.4677, 0.9395], ["O", 0.9871, 0.4982, 0.6305], ["O", 0.8155, 0.6007, 0.6775], ["O", 0.3988, 0.0488, 0.849], ["O", 0.0125, 0.4993, 0.9598], ["O", 0.1612, 0.4456, 0.6969], ["O", 0.6752, 0.0695, 0.8278], ["Y", 0.6039, 0.1094, 0.7225], ["Y", 0.7204, 0.7406, 0.7588], ["O", 0.6738, 0.8101, 0.9598], ["Y", 0.6763, 0.6408, 0.9339], ["Y", 0.5013, 0.3735, 0.7659], ["O", 0.4972, 0.5005, 0.961], ["O", 0.3542, 0.1879, 0.7923], ["O", 0.7877, 0.9578, 0.7447]]}, "structure_after_r2scan": {"lattice_angstrom": [[9.567, 5.524, 0.0], [-9.567, 5.524, 0.0], [0.0, 0.0, 47.429]], "sites_fractional": [["Ga", 1.0, 0.5047, 0.5927], ["Ga", 0.1741, 0.8387, 0.5918], ["Ga", 0.0015, 0.9982, 0.5926], ["Ga", 0.1727, 0.3399, 0.5944], ["Ga", 0.3344, 0.6716, 0.594], ["Ga", 0.33, 0.1669, 0.592], ["Ga", 0.5, 0.4995, 0.5928], ["Ga", 0.6651, 0.8352, 0.5912], ["Ga", 0.5032, 0.0044, 0.5942], ["Ga", 0.6671, 0.3375, 0.5906], ["Ga", 0.8376, 0.6716, 0.5886], ["Ga", 0.8363, 0.1701, 0.5835], ["N", 0.1672, 0.6676, 0.5785], ["N", 0.3399, 0.0054, 0.5782], ["N", 0.1639, 0.1706, 0.5788], ["N", 0.3354, 0.5045, 0.5795], ["N", 0.4997, 0.8376, 0.5788], ["N", 0.4986, 0.3343, 0.578], ["N", 0.666, 0.6683, 0.578], ["N", 0.8354, 0.0012, 0.5779], ["N", 0.6679, 0.1689, 0.5778], ["N", 0.835, 0.5016, 0.5773], ["N", 0.0067, 0.838, 0.5772], ["N", 0.0051, 0.3386, 0.5791], ["Ga", 0.1673, 0.6673, 0.5375], ["Ga", 0.3344, 0.0008, 0.5373], ["Ga", 0.1664, 0.1676, 0.5376], ["Ga", 0.3339, 0.5011, 0.5379], ["Ga", 0.4989, 0.8338, 0.5376], ["Ga", 0.499, 0.3336, 0.5371], ["Ga", 0.6656, 0.666, 0.5369], ["Ga", 0.8339, 0.9979, 0.5362], ["Ga", 0.6639, 0.1662, 0.5362], ["Ga", 0.8339, 0.5001, 0.5366], ["Ga", 0.002, 0.8344, 0.5366], ["Ga", 0.0038, 0.3368, 0.5366], ["N", 0.0, 0.5, 0.5233], ["N", 0.1667, 0.8333, 0.5233], ["N", 0.0, 0.0, 0.5233], ["N", 0.1667, 0.3333, 0.5233], ["N", 0.3333, 0.6667, 0.5233], ["N", 0.3333, 0.1667, 0.5233], ["N", 0.5, 0.5, 0.5233], ["N", 0.6667, 0.8333, 0.5233], ["N", 0.5, 0.0, 0.5233], ["N", 0.6667, 0.3333, 0.5233], ["N", 0.8333, 0.6667, 0.5233], ["N", 0.8333, 0.1667, 0.5233], ["Ga", 0.0, 0.5, 0.482], ["Ga", 0.1667, 0.8333, 0.482], ["Ga", 0.0, 0.0, 0.482], ["Ga", 0.1667, 0.3333, 0.482], ["Ga", 0.3333, 0.6667, 0.482], ["Ga", 0.3333, 0.1667, 0.482], ["Ga", 0.5, 0.5, 0.482], ["Ga", 0.6667, 0.8333, 0.482], ["Ga", 0.5, 0.0, 0.482], ["Ga", 0.6667, 0.3333, 0.482], ["Ga", 0.8333, 0.6667, 0.482], ["Ga", 0.8333, 0.1667, 0.482], ["N", 0.1667, 0.6667, 0.4686], ["N", 0.3333, 1.0, 0.4686], ["N", 0.1667, 0.1667, 0.4686], ["N", 0.3333, 0.5, 0.4686], ["N", 0.5, 0.8333, 0.4686], ["N", 0.5, 0.3333, 0.4686], ["N", 0.6667, 0.6667, 0.4686], ["N", 0.8333, 1.0, 0.4686], ["N", 0.6667, 0.1667, 0.4686], ["N", 0.8333, 0.5, 0.4686], ["N", 0.0, 0.8333, 0.4686], ["N", 1.0, 0.3333, 0.4686], ["Ga", 0.1667, 0.6667, 0.4273], ["Ga", 0.3333, 1.0, 0.4273], ["Ga", 0.1667, 0.1667, 0.4273], ["Ga", 0.3333, 0.5, 0.4273], ["Ga", 0.5, 0.8333, 0.4273], ["Ga", 0.5, 0.3333, 0.4273], ["Ga", 0.6667, 0.6667, 0.4273], ["Ga", 0.8333, 1.0, 0.4273], ["Ga", 0.6667, 0.1667, 0.4273], ["Ga", 0.8333, 0.5, 0.4273], ["Ga", 0.0, 0.8333, 0.4273], ["Ga", 1.0, 0.3333, 0.4273], ["N", 0.0, 0.5, 0.4138], ["N", 0.1667, 0.8333, 0.4138], ["N", 0.0, 0.0, 0.4138], ["N", 0.1667, 0.3333, 0.4138], ["N", 0.3333, 0.6667, 0.4138], ["N", 0.3333, 0.1667, 0.4138], ["N", 0.5, 0.5, 0.4138], ["N", 0.6667, 0.8333, 0.4138], ["N", 0.5, 0.0, 0.4138], ["N", 0.6667, 0.3333, 0.4138], ["N", 0.8333, 0.6667, 0.4138], ["N", 0.8333, 0.1667, 0.4138], ["Ga", 0.0, 0.5, 0.3725], ["Ga", 0.1667, 0.8333, 0.3725], ["Ga", 0.0, 0.0, 0.3725], ["Ga", 0.1667, 0.3333, 0.3725], ["Ga", 0.3333, 0.6667, 0.3725], ["Ga", 0.3333, 0.1667, 0.3725], ["Ga", 0.5, 0.5, 0.3725], ["Ga", 0.6667, 0.8333, 0.3725], ["Ga", 0.5, 0.0, 0.3725], ["Ga", 0.6667, 0.3333, 0.3725], ["Ga", 0.8333, 0.6667, 0.3725], ["Ga", 0.8333, 0.1667, 0.3725], ["N", 0.1667, 0.6667, 0.359], ["N", 0.3333, 1.0, 0.359], ["N", 0.1667, 0.1667, 0.359], ["N", 0.3333, 0.5, 0.359], ["N", 0.5, 0.8333, 0.359], ["N", 0.5, 0.3333, 0.359], ["N", 0.6667, 0.6667, 0.359], ["N", 0.8333, 1.0, 0.359], ["N", 0.6667, 0.1667, 0.359], ["N", 0.8333, 0.5, 0.359], ["N", 0.0, 0.8333, 0.359], ["N", 1.0, 0.3333, 0.359], ["H", 0.3333, 1.0, 0.3375], ["H", 0.1667, 0.1667, 0.3375], ["H", 0.3333, 0.5, 0.3375], ["H", 0.5, 0.8333, 0.3375], ["H", 0.6667, 0.6667, 0.3375], ["H", 0.6667, 0.1667, 0.3375], ["H", 0.8333, 0.5, 0.3375], ["H", 0.0, 0.8333, 0.3375], ["H", 1.0, 0.3333, 0.3375], ["Ga", 0.9972, 0.4941, 0.9998], ["Ga", 0.1634, 0.8328, 0.9966], ["Ga", 0.9978, 0.9998, 0.9972], ["Ga", 0.1636, 0.3314, 0.0014], ["Ga", 0.3331, 0.6643, 0.0072], ["Ga", 0.3289, 0.1643, 0.9986], ["Ga", 0.4999, 0.4977, 0.9995], ["Ga", 0.6643, 0.8252, 0.9985], ["Ga", 0.5024, 0.9924, 0.0005], ["Ga", 0.6635, 0.329, 0.9994], ["Ga", 0.8314, 0.6636, 0.9999], ["Ga", 0.8303, 0.1667, 0.9996], ["N", 0.1646, 0.666, 0.0123], ["N", 0.3315, 0.9965, 0.0118], ["N", 0.1642, 0.1639, 0.0131], ["N", 0.3335, 0.4978, 0.0146], ["N", 0.5017, 0.8275, 0.0147], ["N", 0.4964, 0.3293, 0.013], ["N", 0.6654, 0.6623, 0.0139], ["N", 0.8301, 0.997, 0.0122], ["N", 0.6641, 0.1636, 0.0142], ["N", 0.8324, 0.496, 0.0132], ["N", 0.9994, 0.8335, 0.0124], ["N", 0.998, 0.3315, 0.0142], ["Ga", 0.1644, 0.6672, 0.0548], ["Ga", 0.3328, 0.9997, 0.0536], ["Ga", 0.1661, 0.1652, 0.0542], ["Ga", 0.334, 0.4982, 0.0557], ["Ga", 0.5026, 0.8346, 0.0557], ["Ga", 0.4995, 0.3324, 0.0541], ["Ga", 0.6667, 0.6664, 0.0545], ["Ga", 0.8334, 0.9997, 0.0536], ["Ga", 0.6669, 0.1669, 0.0546], ["Ga", 0.8325, 0.4992, 0.0543], ["Ga", 0.9999, 0.834, 0.0536], ["Ga", 0.9991, 0.3328, 0.0549], ["N", 0.0, 0.5, 0.0683], ["N", 0.1667, 0.8333, 0.0683], ["N", 0.0, 0.0, 0.0683], ["N", 0.1667, 0.3333, 0.0683], ["N", 0.3333, 0.6667, 0.0683], ["N", 0.3333, 0.1667, 0.0683], ["N", 0.5, 0.5, 0.0683], ["N", 0.6667, 0.8333, 0.0683], ["N", 0.5, 0.0, 0.0683], ["N", 0.6667, 0.3333, 0.0683], ["N", 0.8333, 0.6667, 0.0683], ["N", 0.8333, 0.1667, 0.0683], ["Ga", 0.0, 0.5, 0.1095], ["Ga", 0.1667, 0.8333, 0.1095], ["Ga", 0.0, 0.0, 0.1095], ["Ga", 0.1667, 0.3333, 0.1095], ["Ga", 0.3333, 0.6667, 0.1095], ["Ga", 0.3333, 0.1667, 0.1095], ["Ga", 0.5, 0.5, 0.1095], ["Ga", 0.6667, 0.8333, 0.1095], ["Ga", 0.5, 0.0, 0.1095], ["Ga", 0.6667, 0.3333, 0.1095], ["Ga", 0.8333, 0.6667, 0.1095], ["Ga", 0.8333, 0.1667, 0.1095], ["N", 0.1667, 0.6667, 0.123], ["N", 0.3333, 1.0, 0.123], ["N", 0.1667, 0.1667, 0.123], ["N", 0.3333, 0.5, 0.123], ["N", 0.5, 0.8333, 0.123], ["N", 0.5, 0.3333, 0.123], ["N", 0.6667, 0.6667, 0.123], ["N", 0.8333, 1.0, 0.123], ["N", 0.6667, 0.1667, 0.123], ["N", 0.8333, 0.5, 0.123], ["N", 0.0, 0.8333, 0.123], ["N", 1.0, 0.3333, 0.123], ["Ga", 0.1667, 0.6667, 0.1643], ["Ga", 0.3333, 1.0, 0.1643], ["Ga", 0.1667, 0.1667, 0.1643], ["Ga", 0.3333, 0.5, 0.1643], ["Ga", 0.5, 0.8333, 0.1643], ["Ga", 0.5, 0.3333, 0.1643], ["Ga", 0.6667, 0.6667, 0.1643], ["Ga", 0.8333, 1.0, 0.1643], ["Ga", 0.6667, 0.1667, 0.1643], ["Ga", 0.8333, 0.5, 0.1643], ["Ga", 0.0, 0.8333, 0.1643], ["Ga", 1.0, 0.3333, 0.1643], ["N", 0.0, 0.5, 0.1778], ["N", 0.1667, 0.8333, 0.1778], ["N", 0.0, 0.0, 0.1778], ["N", 0.1667, 0.3333, 0.1778], ["N", 0.3333, 0.6667, 0.1778], ["N", 0.3333, 0.1667, 0.1778], ["N", 0.5, 0.5, 0.1778], ["N", 0.6667, 0.8333, 0.1778], ["N", 0.5, 0.0, 0.1778], ["N", 0.6667, 0.3333, 0.1778], ["N", 0.8333, 0.6667, 0.1778], ["N", 0.8333, 0.1667, 0.1778], ["Ga", 0.0, 0.5, 0.219], ["Ga", 0.1667, 0.8333, 0.219], ["Ga", 0.0, 0.0, 0.219], ["Ga", 0.1667, 0.3333, 0.219], ["Ga", 0.3333, 0.6667, 0.219], ["Ga", 0.3333, 0.1667, 0.219], ["Ga", 0.5, 0.5, 0.219], ["Ga", 0.6667, 0.8333, 0.219], ["Ga", 0.5, 0.0, 0.219], ["Ga", 0.6667, 0.3333, 0.219], ["Ga", 0.8333, 0.6667, 0.219], ["Ga", 0.8333, 0.1667, 0.219], ["N", 0.1667, 0.6667, 0.2325], ["N", 0.3333, 1.0, 0.2325], ["N", 0.1667, 0.1667, 0.2325], ["N", 0.3333, 0.5, 0.2325], ["N", 0.5, 0.8333, 0.2325], ["N", 0.5, 0.3333, 0.2325], ["N", 0.6667, 0.6667, 0.2325], ["N", 0.8333, 1.0, 0.2325], ["N", 0.6667, 0.1667, 0.2325], ["N", 0.8333, 0.5, 0.2325], ["N", 0.0, 0.8333, 0.2325], ["N", 1.0, 0.3333, 0.2325], ["H", 0.3333, 1.0, 0.254], ["H", 0.1667, 0.1667, 0.254], ["H", 0.3333, 0.5, 0.254], ["H", 0.5, 0.8333, 0.254], ["H", 0.6667, 0.6667, 0.254], ["H", 0.6667, 0.1667, 0.254], ["H", 0.8333, 0.5, 0.254], ["H", 0.0, 0.8333, 0.254], ["H", 1.0, 0.3333, 0.254], ["O", 0.1525, 0.6498, 0.8571], ["O", 0.4804, 0.4658, 0.9013], ["O", 0.9641, 0.2848, 0.7948], ["Y", 0.6898, 0.4516, 0.7124], ["Y", 0.3524, 0.7968, 0.7689], ["Y", 0.1308, 0.9742, 0.9273], ["O", 0.1412, 0.7142, 0.6823], ["O", 0.384, 0.591, 0.6854], ["Y", 0.894, 0.2952, 0.7086], ["O", 0.6757, 0.8462, 0.6296], ["O", 0.9039, 0.5208, 0.8155], ["O", 0.8434, 0.717, 0.8461], ["Y", 0.2778, 0.1067, 0.7143], ["Y", 0.852, 0.3973, 0.776], ["O", 0.7166, 0.8538, 0.8014], ["O", 0.2979, 0.4187, 0.7745], ["O", 0.5459, 0.9266, 0.6915], ["Y", 0.5639, 0.8216, 0.835], ["Zn", 0.8903, 0.8911, 0.8224], ["O", 0.9489, 0.0313, 0.8542], ["O", 0.5166, 0.5912, 0.8403], ["O", 0.5934, 0.5582, 0.7891], ["O", 0.5283, 0.0141, 0.7723], ["O", 0.8434, 0.1603, 0.9025], ["Y", 0.4902, 0.204, 0.6557], ["O", 0.0217, 0.0075, 0.7948], ["O", 0.9373, 0.3596, 0.861], ["Y", 0.4808, 0.1097, 0.9423], ["Y", 0.1275, 0.1556, 0.6571], ["Y", 0.0571, 0.7056, 0.7266], ["O", 0.3273, 0.682, 0.6324], ["O", 0.9946, 0.9809, 0.631], ["O", 0.8814, 0.5312, 0.911], ["Zn", 0.9187, 0.8699, 0.8766], ["O", 0.4461, 0.7734, 0.8748], ["O", 0.8351, 0.1818, 0.9614], ["Y", 0.4972, 0.1359, 0.8108], ["Y", 0.3579, 0.859, 0.6614], ["Y", 0.682, 0.6784, 0.6528], ["O", 0.7303, 0.8293, 0.6866], ["O", 0.651, 0.3062, 0.9611], ["O", 0.998, 0.0133, 0.9583], ["Y", 0.144, 0.2312, 0.8004], ["Zn", 0.5439, 0.7573, 0.7047], ["Y", 0.4245, 0.2079, 0.8797], ["O", 0.1728, 0.6168, 0.7495], ["O", 0.6121, 0.2186, 0.9031], ["O", 0.6681, 0.3364, 0.6289], ["O", 0.8227, 0.6461, 0.9617], ["Zn", 0.3747, 0.4423, 0.6615], ["O", 0.5101, 0.5032, 0.6319], ["O", 0.1418, 0.8228, 0.9576], ["O", 0.6952, 0.2609, 0.6901], ["Y", 0.8109, 0.9983, 0.9378], ["Zn", 0.8226, 0.4911, 0.6458], ["O", 0.2071, 0.1767, 0.9], ["O", 0.0875, 0.9767, 0.6866], ["Y", 0.9524, 0.6157, 0.8697], ["O", 0.3364, 0.0171, 0.9077], ["O", 0.7766, 0.2076, 0.7466], ["O", 0.0721, 0.8247, 0.8892], ["O", 0.9162, 0.1312, 0.6831], ["Zn", 0.9813, 0.6526, 0.9429], ["Y", 0.6866, 0.5156, 0.8249], ["O", 0.1953, 0.3657, 0.8415], ["Y", 0.9243, 0.9677, 0.7179], ["Y", 0.047, 0.2285, 0.8785], ["Y", 0.726, 0.1989, 0.8659], ["Y", 0.026, 0.8051, 0.6563], ["O", 0.1945, 0.4295, 0.9066], ["O", 0.3183, 0.1571, 0.9586], ["O", 0.6408, 0.3386, 0.7882], ["O", 0.3135, 0.1675, 0.63], ["Y", 0.7607, 0.0596, 0.7828], ["Y", 0.1606, 0.5281, 0.6599], ["Zn", 0.157, 0.0042, 0.7708], ["O", 0.2288, 0.9082, 0.7474], ["O", 0.3905, 0.0387, 0.6871], ["O", 0.564, 0.5285, 0.7315], ["Y", 0.076, 0.4762, 0.8279], ["O", 0.5089, 0.964, 0.9632], ["O", 0.1965, 0.8534, 0.63], ["O", 0.8194, 0.8374, 0.9108], ["O", 0.3387, 0.275, 0.6814], ["O", 0.181, 0.3598, 0.9638], ["O", 0.8465, 0.6752, 0.627], ["O", 0.4973, 0.2421, 0.7313], ["O", 0.3762, 0.7103, 0.8079], ["Y", 0.2932, 0.8547, 0.8759], ["O", 0.177, 0.3556, 0.6345], ["O", 0.8799, 0.4848, 0.7326], ["O", 0.8898, 0.7661, 0.7367], ["O", 0.6004, 0.3083, 0.8471], ["O", 0.4682, 0.7223, 0.7432], ["Y", 0.3695, 0.5447, 0.8749], ["O", 0.1253, 0.1232, 0.7406], ["Y", 0.2844, 0.5131, 0.7312], ["Y", 0.8091, 0.3248, 0.9318], ["Y", 0.3202, 0.3427, 0.9348], ["Zn", 0.4172, 0.5549, 0.8039], ["O", 0.5249, 0.0263, 0.6334], ["Y", 0.7162, 0.9987, 0.6621], ["Zn", 0.1225, 0.4564, 0.9399], ["O", 0.9883, 0.4954, 0.6318], ["O", 0.8034, 0.5912, 0.6776], ["O", 0.3763, 0.0364, 0.8493], ["O", 0.0003, 0.4945, 0.96], ["O", 0.1103, 0.424, 0.7007], ["O", 0.6498, 0.0589, 0.8279], ["Y", 0.5638, 0.0874, 0.7251], ["Y", 0.6856, 0.7286, 0.7582], ["O", 0.666, 0.8068, 0.9601], ["Y", 0.6685, 0.639, 0.9337], ["Y", 0.4708, 0.361, 0.7661], ["O", 0.493, 0.4967, 0.9612], ["O", 0.3259, 0.1754, 0.7926], ["O", 0.7618, 0.9475, 0.7454]]}, "definitions": "The barrier for holes is the channel's valence edge less the insulator's, and that for electrons is the insulator's conduction edge less the channel's. By our own rule, the glass's valence edge passes over one filled level for every 20 anions, which in oxides usually puts it 0.2 to 0.7 eV under the highest, and with nitrogen can put it further. Its conduction edge passes over up to as many empty levels that are spread over fewer than ten atoms.", "run_times": ["r²SCAN and HSE06 on the channel's crystal (4 atoms): 11 s on 16 vCPUs (Intel Xeon).", "melt, quench and vibrations of the glass with PET-MAD, 6 runs (108 atoms): 1,676 to 2,705 s each on 4 vCPUs (AMD EPYC).", "r²SCAN relaxation of the glass in the DFT code, 6 runs (108 atoms): 111 to 340 s each on 16 vCPUs (Intel Xeon).", "levels of the glass in the DFT code, once with HSE06 and twice with dielectric-dependent PBE0, 6 runs (108 atoms): 413 to 805 s each on 16 vCPUs (Intel Xeon).", "melt and quench of the insulator on the channel with PET-MAD, 10 runs (285 atoms): 758 to 1,518 s each on 16 vCPUs (AMD EPYC, Intel Xeon).", "r²SCAN relaxation of the stack in the DFT code, 10 runs (375 atoms): 410 to 1,072 s each on 16 vCPUs (Intel Xeon)."]}